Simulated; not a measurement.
{"material": "amorphous SiO₂/largely crystalline HfO₂ with an oxide layer of 50% Ba and 50% Po", "family": "dipole layers between amorphous silica and largely crystalline hafnia", "design": {"dopant": "Ba", "codopant": "Po", "share": 50}, "added_cations_1e14_per_cm2": {"Ba": 3.63, "Po": 3.63}, "method": "Learned potentials made this structure. NEP89 quenched the two films, and PET-MAD relaxed them, and then, with every mass set to 25 u, melted the middle of the stack at 5000 K, held it at 3200 K for 4.5 ps, cooled it to 1400 K in 9 ps and then to 100 K, and relaxed it. r²SCAN at 500 eV (PAW, Γ point, dipole correction) then relaxed it for up to 12 steps, towards 0.12 eV/Å. Atoms tagged 0 stayed where the potentials put them, and those tagged 2 moved as one body. The undoped stacks' and crystalline oxides' values were calculated beforehand in the DFT code, with the same PAW files. A threshold shift is the vacuum step of a blank, which is the same stack with a layer of HfO₂, less this stack's.", "check_against_measurements": "This method missed its check: for six elements, differences between mean shifts were 0.32 V off, where 0.25 was allowed and predicting no change gives 0.44. That supports a large change's direction, and not its size. The other quantities are unchecked. No measured shift was compared for Ba. No measured shift was compared for Po.", "limits": "There is no silicon channel, gate metal or fixed charge, and the layer was put at the interface by hand. The potentials have no explicit long-range electrostatics. PET-MAD's energies favour large dipoles more than r²SCAN's do, so it probably exaggerates differences between layers. The slab's free faces can set its gap. The melt's height is fixed by an assumed volume for each oxide, which the added thickness mostly repeats.", "note": "This is one small glass. Its step scatters from glass to glass by 0.6 to 1.2 V, depending on the layer, so only the mean of many is a prediction. A state's shares are as the DFT code divides it among the atoms, and another division would give other shares.", "zero_of_the_shifts": "The blank only adds HfO₂ to HfO₂, which should shift nothing, yet its vacuum step lies 0.26 ± 0.05 V from that of the stack with no layer, for an unknown cause. So the zero of these shifts is unsure by about that much, and those from the blank were mostly more negative than the measured ones.", "threshold_shift_of_all_cells_V": {"mean": -1.152, "standard_error": 0.073, "cells": 127, "mean_from_the_stack_with_no_layer": -0.888}, "r2SCAN": {"vacuum_step_hafnia_less_silica_eV": -0.379, "slab_gap_eV": 3.198, "highest_filled_state_shares": {"Si": 0.0, "O": 0.92, "Hf": 0.04, "Po": 0.04, "Ba": 0.0}, "lowest_empty_state_shares": {"Si": 0.02, "O": 0.47, "Hf": 0.02, "Po": 0.43, "Ba": 0.06}, "threshold_shift_V": -0.583, "largest_force_left_eV_per_angstrom": 0.123, "dopants": {"Ba": {"effective_coordination_number": 5.37, "oxygen_bond_angstrom": 2.697, "share_of_its_oxygens_on_Si": 0.57, "share_of_its_oxygens_on_Hf": 0.43}, "Po": {"effective_coordination_number": 4.14, "oxygen_bond_angstrom": 2.115, "share_of_its_oxygens_on_Si": 0.33, "share_of_its_oxygens_on_Hf": 0.72}}, "Si_O_Si_bridges": 41, "oxygens_on_one_Si": 14, "O_O_bonds": 0}, "structure_from_the_learned_potentials": {"cell_angstrom": [10.5, 10.5, 30.0], "elements": "Si O Si O O Si Si O Si O O O O Si O Si O O O O Si O Si O O Si Si Si O O O O Si O O Si O O O Si O O O Si O Si O O O O O O O Si Si O O O O O O O Si Si Si O Si O O Si O O Hf Hf Hf Hf Hf O O O Hf Hf O Hf Hf O O O O O O Hf O O O O O O Hf Hf O Hf O O O O O O Hf O O O Hf O Hf O Hf Hf O O O O O Hf O Hf O O O O O Hf Hf O Hf Hf O O O O O O O O O Po Po Ba O O Po Ba O O O O O O O Po Ba O Ba O", "tags": "11110010100100000000010111100001010100101010001010110011000111111111001122212222211122112112121211111212111212122212112122121212122112212111212211111111111111111111", "positions_angstrom": [[7.24, 4.828, 9.233], [5.07, 0.339, 13.614], [2.501, 1.89, 10.739], [9.07, 9.533, 12.739], [0.617, 8.298, 5.902], [5.634, 7.336, 8.583], [5.695, 3.813, 11.644], [6.863, 6.361, 9.033], [8.99, 9.482, 11.146], [8.092, 10.269, 7.979], [0.619, 5.64, 6.038], [4.938, 7.885, 9.911], [3.835, 1.949, 5.412], [0.667, 4.243, 6.868], [4.625, 6.351, 7.757], [8.202, 0.136, 6.384], [4.425, 3.103, 7.654], [7.179, 9.641, 5.572], [0.771, 4.534, 8.467], [8.822, 2.155, 8.613], [4.677, 1.736, 8.492], [6.178, 3.965, 10.071], [8.435, 2.931, 7.246], [2.611, 9.234, 9.881], [4.17, 0.594, 16.678], [2.607, 4.692, 11.542], [4.776, 0.883, 12.104], [1.352, 7.004, 6.498], [7.817, 1.752, 6.261], [5.42, 7.312, 5.411], [9.778, 3.491, 6.546], [0.035, 9.44, 10.554], [3.579, 0.453, 6.055], [5.698, 2.18, 11.866], [2.006, 3.444, 6.436], [3.937, 8.834, 10.786], [9.753, 10.49, 5.904], [1.272, 7.04, 8.132], [3.553, 8.124, 12.14], [5.799, 8.831, 5.977], [4.91, 10.171, 11.034], [2.869, 7.014, 5.95], [3.144, 1.245, 12.11], [7.788, 0.97, 9.027], [6.238, 1.427, 8.816], [0.658, 9.84, 6.4], [8.569, 5.126, 10.149], [2.009, 0.063, 5.845], [0.118, 6.55, 10.319], [0.725, 9.852, 8.009], [8.185, 0.289, 10.472], [8.993, 6.754, 17.484], [3.978, 0.544, 7.633], [3.627, 3.347, 6.258], [9.096, 6.531, 10.919], [1.378, 1.034, 9.977], [5.976, 8.555, 7.57], [4.214, 4.76, 5.659], [7.401, 4.099, 7.769], [1.003, 5.989, 15.806], [8.387, 8.006, 10.642], [3.822, 2.011, 9.826], [3.909, 7.676, 16.111], [1.163, 5.909, 9.279], [8.074, 2.769, 15.914], [4.169, 4.372, 11.765], [1.199, 9.966, 9.558], [6.648, 4.644, 12.587], [4.566, 9.791, 5.494], [4.319, 6.324, 6.154], [8.462, 1.394, 16.751], [2.466, 5.622, 10.195], [6.732, 4.33, 23.057], [9.32, 2.577, 24.156], [4.069, 9.579, 24.149], [7.866, 4.521, 18.623], [9.322, 9.576, 24.153], [8.173, 0.83, 24.581], [5.323, 6.078, 22.573], [2.601, 6.079, 22.768], [1.486, 4.33, 23.06], [5.522, 5.939, 20.407], [6.699, 4.32, 20.914], [10.09, 2.471, 20.365], [9.319, 6.075, 24.155], [5.363, 4.332, 24.532], [5.342, 7.599, 16.828], [1.24, 4.389, 20.982], [0.113, 7.832, 24.522], [3.847, 6.47, 19.493], [8.856, 2.642, 14.545], [1.486, 7.83, 23.052], [0.042, 8.732, 15.474], [8.171, 4.33, 24.584], [0.75, 8.978, 18.643], [0.112, 4.325, 24.53], [6.864, 6.326, 18.893], [8.148, 2.56, 19.371], [2.54, 7.875, 19.234], [4.899, 2.598, 17.006], [1.02, 0.804, 20.902], [6.735, 7.824, 23.054], [5.899, 1.385, 18.433], [2.599, 2.582, 22.772], [3.698, 2.539, 15.124], [3.719, 2.384, 19.083], [5.892, 3.902, 18.46], [0.074, 2.572, 22.574], [5.595, 2.698, 20.142], [7.853, 6.076, 22.762], [6.148, 7.804, 21.002], [5.32, 2.588, 22.573], [6.736, 0.83, 23.054], [2.598, 9.58, 22.761], [10.408, 9.468, 20.471], [5.362, 0.831, 24.521], [7.77, 0.653, 18.474], [5.48, 9.582, 20.401], [8.173, 7.822, 24.581], [9.254, 0.48, 19.875], [7.848, 2.581, 22.767], [2.922, 7.833, 24.579], [3.657, 9.486, 19.667], [4.069, 2.581, 24.158], [1.412, 7.85, 20.961], [1.483, 0.829, 23.054], [8.569, 9.49, 17.29], [2.922, 0.828, 24.58], [6.73, 9.316, 18.866], [0.071, 9.581, 22.568], [5.363, 7.83, 24.525], [7.239, 7.851, 17.499], [0.296, 7.365, 17.079], [2.922, 4.333, 24.589], [4.071, 6.08, 24.158], [10.392, 6.197, 20.497], [5.322, 9.575, 22.566], [3.804, 8.826, 14.981], [1.909, 5.252, 12.864], [3.443, 4.206, 17.045], [0.078, 6.075, 22.575], [0.814, 2.791, 18.9], [0.113, 0.824, 24.528], [7.845, 9.577, 22.772], [1.815, 3.288, 11.15], [8.8, 9.802, 15.204], [3.422, 0.468, 14.825], [5.977, 7.138, 13.298], [7.501, 8.246, 15.303], [9.282, 7.824, 20.509], [2.535, 4.682, 15.25], [9.24, 3.66, 12.48], [6.342, 0.845, 20.914], [9.202, 6.278, 12.477], [3.803, 6.307, 15.121], [2.648, 7.849, 17.146], [9.339, 4.604, 20.048], [1.016, 6.359, 18.801], [8.47, 4.049, 16.839], [2.605, 4.182, 19.332], [1.05, 7.685, 13.092], [4.199, 4.23, 20.698], [2.001, 0.682, 18.212], [6.439, 2.767, 15.829]]}, "structure_after_r2SCAN": {"cell_angstrom": [10.5, 10.5, 30.0], "elements": "Si O Si O O Si Si O Si O O O O Si O Si O O O O Si O Si O O Si Si Si O O O O Si O O Si O O O Si O O O Si O Si O O O O O O O Si Si O O O O O O O Si Si Si O Si O O Si O O Hf Hf Hf Hf Hf O O O Hf Hf O Hf Hf O O O O O O Hf O O O O O O Hf Hf O Hf O O O O O O Hf O O O Hf O Hf O Hf Hf O O O O O Hf O Hf O O O O O Hf Hf O Hf Hf O O O O O O O O O Po Po Ba O O Po Ba O O O O O O O Po Ba O Ba O", "tags": "11110010100100000000010111100001010100101010001010110011000111111111001122212222211122112112121211111212111212122212112122121212122112212111212211111111111111111111", "positions_angstrom": [[7.218, 4.817, 9.242], [4.891, 0.215, 13.61], [2.471, 1.882, 10.69], [9.048, 9.484, 12.712], [0.617, 8.298, 5.902], [5.634, 7.336, 8.583], [5.653, 3.771, 11.649], [6.863, 6.361, 9.033], [8.978, 9.458, 11.122], [8.092, 10.269, 7.979], [0.619, 5.64, 6.038], [4.924, 7.876, 9.904], [3.835, 1.949, 5.412], [0.667, 4.243, 6.868], [4.625, 6.351, 7.757], [8.202, 0.136, 6.384], [4.425, 3.103, 7.654], [7.179, 9.641, 5.572], [0.771, 4.534, 8.467], [8.822, 2.155, 8.613], [4.677, 1.736, 8.492], [6.149, 3.947, 10.079], [8.435, 2.931, 7.246], [2.611, 9.251, 9.826], [3.792, 0.306, 16.513], [2.582, 4.688, 11.504], [4.694, 0.837, 12.11], [1.352, 7.004, 6.498], [7.817, 1.752, 6.261], [5.42, 7.312, 5.411], [9.778, 3.491, 6.546], [0.041, 9.434, 10.558], [3.579, 0.453, 6.055], [5.606, 2.146, 11.903], [2.006, 3.444, 6.436], [3.908, 8.832, 10.747], [9.753, 10.49, 5.904], [1.272, 7.04, 8.132], [3.472, 8.125, 12.087], [5.799, 8.831, 5.977], [4.876, 10.163, 11.009], [2.869, 7.014, 5.95], [3.06, 1.197, 12.061], [7.788, 0.97, 9.027], [6.238, 1.427, 8.816], [0.658, 9.84, 6.4], [8.532, 5.098, 10.183], [2.009, 0.063, 5.845], [0.099, 6.515, 10.31], [0.725, 9.852, 8.009], [8.18, 0.274, 10.46], [8.633, 6.447, 17.273], [3.978, 0.544, 7.633], [3.627, 3.347, 6.258], [9.077, 6.524, 10.906], [1.347, 1.044, 9.924], [5.976, 8.555, 7.57], [4.214, 4.76, 5.659], [7.401, 4.099, 7.769], [0.653, 5.746, 15.635], [8.4, 7.994, 10.572], [3.816, 2.008, 9.818], [3.566, 7.412, 16.001], [1.157, 5.907, 9.272], [7.595, 2.453, 15.723], [4.147, 4.396, 11.781], [1.185, 9.966, 9.55], [6.611, 4.579, 12.604], [4.566, 9.791, 5.494], [4.319, 6.324, 6.154], [7.905, 1.045, 16.545], [2.475, 5.635, 10.173], [6.295, 3.959, 22.896], [8.883, 2.206, 23.994], [3.632, 9.208, 23.987], [7.448, 4.161, 18.463], [8.885, 9.206, 23.992], [7.736, 0.459, 24.42], [4.886, 5.707, 22.411], [2.164, 5.708, 22.607], [1.049, 3.959, 22.898], [5.122, 5.568, 20.234], [6.289, 3.951, 20.738], [9.71, 2.13, 20.191], [8.882, 5.705, 23.994], [4.926, 3.962, 24.37], [5.024, 7.36, 16.657], [0.804, 4.008, 20.81], [-0.324, 7.461, 24.36], [3.446, 6.076, 19.3], [8.406, 2.303, 14.371], [1.049, 7.459, 22.89], [-0.235, 8.536, 15.435], [7.734, 3.959, 24.422], [0.39, 8.625, 18.502], [-0.325, 3.954, 24.368], [6.485, 5.994, 18.716], [7.784, 2.219, 19.182], [2.163, 7.514, 19.11], [4.471, 2.331, 16.881], [0.633, 0.443, 20.723], [6.298, 7.454, 22.892], [5.5, 1.109, 18.265], [2.162, 2.211, 22.61], [3.228, 2.28, 14.999], [3.297, 2.06, 18.914], [5.454, 3.602, 18.342], [-0.363, 2.201, 22.412], [5.13, 2.346, 20.019], [7.416, 5.705, 22.6], [5.74, 7.428, 20.83], [4.883, 2.217, 22.411], [6.299, 0.459, 22.892], [2.162, 9.21, 22.599], [9.995, 9.125, 20.314], [4.925, 0.46, 24.359], [7.348, 0.333, 18.349], [5.083, 9.209, 20.267], [7.736, 7.452, 24.42], [8.841, 0.132, 19.745], [7.411, 2.21, 22.606], [2.485, 7.462, 24.417], [3.276, 9.12, 19.521], [3.632, 2.21, 23.997], [1.008, 7.482, 20.804], [1.046, 0.458, 22.893], [8.269, 9.197, 17.213], [2.485, 0.457, 24.418], [6.334, 8.999, 18.723], [-0.366, 9.21, 22.406], [4.926, 7.459, 24.363], [6.908, 7.553, 17.377], [-0.076, 7.09, 16.957], [2.485, 3.962, 24.427], [3.634, 5.709, 23.996], [9.996, 5.843, 20.336], [4.885, 9.204, 22.404], [3.397, 8.548, 14.858], [1.837, 5.222, 12.808], [3.0, 3.945, 16.944], [-0.359, 5.704, 22.413], [0.403, 2.426, 18.708], [-0.324, 0.454, 24.366], [7.408, 9.206, 22.61], [1.815, 3.29, 11.09], [8.502, 9.563, 15.152], [3.134, 0.217, 14.645], [5.602, 6.946, 13.344], [7.204, 8.022, 15.177], [8.889, 7.467, 20.296], [2.18, 4.464, 15.126], [9.13, 3.736, 12.628], [5.924, 0.49, 20.738], [9.187, 6.3, 12.466], [3.495, 6.023, 15.044], [2.314, 7.538, 17.035], [8.932, 4.28, 19.851], [0.651, 5.996, 18.638], [8.043, 3.708, 16.662], [2.189, 3.858, 19.178], [0.973, 7.67, 13.109], [3.766, 3.885, 20.557], [1.63, 0.325, 18.069], [5.962, 2.544, 15.646]]}, "run_times": ["melt and quench of 2 cells with the learned potential PET-MAD, 64 runs (164 atoms): 2,503 to 6,316 s each on 4 vCPUs (AMD EPYC, Intel Xeon).", "r²SCAN relaxation, 127 runs (164 atoms): 469 to 2,619 s each on 16 vCPUs (AMD EPYC, Intel Xeon).", "HSE06 single point, 4 runs (164 atoms): 750 to 1,124 s each on 16 vCPUs (AMD EPYC, Intel Xeon)."]}